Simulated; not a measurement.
{"formula": "C15H9N3O2", "space_group": "P-1", "property": "Bader charges", "method": {"name": "r²SCAN+rVV10, with Bader's analysis of the density", "program": "our DFT code", "known_error": "In our tests on over 100 crystals, our DFT code's and VASP's mean charges of an element differed by 0.01 e in the median, and by about 0.3 e at most, in perchlorates, where our DFT code's match a calculation with all the electrons."}, "notes": ["Sites are numbered by element in the order of the structure's list, and are given only where an element's atoms differ by 0.05 e or more.", "A Bader charge is not an oxidation state: in a salt it's usually smaller, and in an alloy it also counts how the atoms share the space.", "Our own script averages the atoms' charges, and gives any maximum of the density on a bond between two like atoms of a non-metal or metalloid to those atoms.", "The remaining notes are on the crystal's structure and ground state.", "In a crystal of molecules, the gap in r²SCAN+rVV10 was typically 35 to 45% narrower than by G₀W₀ in our tests."], "values": {"mean_charges_e": {"C": 0.35, "H": 0.13, "O": -1.21, "N": -1.3}, "charges_of_unlike_sites_e": {"C1": 1.96, "C2": 1.4, "C3": -0.02, "C4": -0.02, "C5": -0.03, "C6": 0.41, "C7": -0.04, "C8": 1.1, "C9": 0.49, "C10": 0.0, "C11": -0.02, "C12": 0.01, "C13": -0.02, "C14": -0.03, "C15": -0.02, "H1": 0.53, "H2": 0.09, "H3": 0.07, "H4": 0.07, "H5": 0.08, "H6": 0.07, "H7": 0.08, "H8": 0.1, "H9": 0.06, "N1": -1.36, "N2": -1.23, "N3": -1.31}, "mean_basin_volumes_Å3": {"C": 9.2, "H": 6.0, "O": 17.2, "N": 13.3}}, "structure": {"cell": {"a": 6.906, "b": 8.405, "c": 10.475, "alpha": 97.11, "beta": 93.8, "gamma": 113.57}, "sites": [["C", "2i", 0.1037, 0.2534, 0.0858], ["C", "2i", 0.1777, 0.4785, 0.2784], ["C", "2i", 0.1762, 0.7114, 0.4456], ["C", "2i", 0.1908, 0.8796, 0.4836], ["C", "2i", 0.2026, 0.658, 0.3187], ["C", "2i", 0.2399, 0.3441, 0.8874], ["C", "2i", 0.2364, 0.998, 0.3952], ["C", "2i", 0.2435, 0.5677, 0.0637], ["C", "2i", 0.2495, 0.7765, 0.2297], ["C", "2i", 0.2731, 0.2932, 0.7616], ["C", "2i", 0.2682, 0.9481, 0.2704], ["C", "2i", 0.2765, 0.5185, 0.9321], ["C", "2i", 0.3387, 0.4171, 0.6802], ["C", "2i", 0.3452, 0.6429, 0.8486], ["C", "2i", 0.3758, 0.5923, 0.7239], ["H", "2i", 0.1059, 0.0893, 0.9284], ["H", "2i", 0.1385, 0.6181, 0.5123], ["H", "2i", 0.162, 0.9163, 0.581], ["H", "2i", 0.243, 0.1569, 0.7295], ["H", "2i", 0.2424, 0.1287, 0.4227], ["H", "2i", 0.3021, 0.0377, 0.2007], ["H", "2i", 0.3609, 0.3789, 0.5816], ["H", "2i", 0.3714, 0.7774, 0.8845], ["H", "2i", 0.4297, 0.6886, 0.6598], ["O", "2i", -0.0044, 0.1353, 0.1416], ["O", "2i", 0.1623, 0.3738, 0.3513], ["N", "2i", 0.1613, 0.2208, 0.9676], ["N", "2i", 0.1768, 0.434, 0.1409], ["N", "2i", 0.2772, 0.7295, 0.1046]], "relaxed_in": "r²SCAN+rVV10", "starting_structure": "a measured one from the Crystallography Open Database"}, "ground_state": {"method": "r²SCAN+rVV10", "program": "our DFT code", "energy_above_hull_meV_per_atom": 196, "magnetic_order": "none"}, "notes_on_the_results": {"notes": ["The basins leave out 3% of the cell, where the density is under 0.001 electrons per bohr³."]}, "run_times": {"this_property": ["Our DFT code, r²SCAN+rVV10 single point with Bader charges (58 atoms, 80 k-points): 44 s on 16 vCPUs (Intel Xeon)."]}}